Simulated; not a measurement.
{"formula": "LaSc2Co", "space_group": "P4/mmm", "property": "electric field gradients and quadrupole couplings", "method": {"name": "r²SCAN", "program": "dft", "known_error": "In our tests on 74 crystals, none a known magnet or with a U, 83 quadrupole couplings lay typically 10% from the measured ones, but small ones can be far off, and in four salts with nearly degenerate d orbitals Fe's Mössbauer splittings were mostly 1.6 to 3 times too large."}, "notes": ["The gradients are for atoms at rest. Vzz is the tensor's principal value of largest size. A coupling is the size of eQVzz/h, for the isotope's tabulated quadrupole moment Q (Stone, IAEA, INDC(NDS)-0833, 2021).", "The gradients are those of the magnetic state, whose order, uneven filling of the orbitals or slight distortion can give a site a gradient or an asymmetry that the structure's symmetry forbids. Where it makes a site's atoms differ, the largest is given. An NQR line leaves out the hyperfine field of that order, which would split it.", "The remaining notes are on the crystal's structure and ground state.", "r²SCAN puts the magnetic metals Cr, Fe and Co too low in energy beside many of their compounds, so one that has been made can seem unstable, most of all where that element is among its competing phases.", "r²SCAN can give a metal moments that are too large, or that the real one lacks, and can choose the wrong order."], "caution": "Some of these results are doubtful; see the notes after them.", "structure": {"cell": {"a": 3.246, "c": 8.752}, "sites": [["La", "1a", 0, 0, 0], ["Sc", "2h", 0.5, 0.5, 0.3296], ["Co", "1b", 0, 0, 0.5]], "relaxed_in": "r²SCAN", "starting_structure": "a calculated one from the Alexandria database"}, "values": {"sites": {"La": {"Vzz_1e21_V_per_m2": -19.1, "asymmetry": 0.0, "isotope": "139La", "quadrupole_coupling_size_MHz": 95.2, "highest_NQR_line_MHz": 20.4}, "Sc": {"Vzz_1e21_V_per_m2": 0.35, "asymmetry": 0.0, "Vzz_axis": "along c (towards a neighbouring Sc)", "isotope": "45Sc", "quadrupole_coupling_size_MHz": 1.89, "highest_NQR_line_MHz": 0.404}, "Co": {"Vzz_1e21_V_per_m2": 0.55, "asymmetry": 0.0, "isotope": "59Co", "quadrupole_coupling_size_MHz": 5.56, "highest_NQR_line_MHz": 1.19}}}, "ground_state": {"method": "r²SCAN", "program": "dft", "energy_above_hull_meV_per_atom": 29, "magnetic_order": "ferrimagnetic"}, "notes_on_the_results": {"notes": ["At La and Co, a coarser mesh of k-points may change the gradient by up to a quarter, or by 0.04 × 10²¹ V/m² where it is small."]}, "run_times": {"this_property": ["r²SCAN single point with electric field gradients, 2 runs (4 atoms, spin-polarised): 36 s (4,332 k-points) and 66 s (10,368 k-points) on 16 vCPUs (AMD EPYC)."]}}